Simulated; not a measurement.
{"formula": "Rb2UBrCl6", "space_group": "P1", "property": "relaxed structure and formation energy", "method": {"name": "r²SCAN+U (U = 1 eV on uranium)", "program": "dft", "known_error": "On oxides and halides of Ce and uranium in our tests, it missed measured formation enthalpies by 0.04 eV per atom on average."}, "notes": ["A learned potential took the relaxation's first steps, and DFT finished it. No distortion of lower symmetry was looked for, except any that an order of spins or orbitals brings, so the crystal may be unstable against one.", "The values with spin–orbit coupling rest on a further run, with no atom moved and the spins started along c. All the others leave it out.", "The hull is built from a list of measured and predicted phases of these elements, in the same method. Most of those were relaxed by a learned potential and then loosely by DFT, which in a few left the potential's cell as it was.", "The energies of the metals with a U, and of O₂, F₂ and Cl₂, each have a shift that is fitted to measured formation enthalpies.", "A label such as Rb1 counts that element's sites, in the structure's order.", "The formation energy is relative to bcc Rb, uranium's fitted energy, solid Br₂ and Cl₂'s fitted energy.", "Our list of phases has no other structure of this formula, so none was compared.", "The moments on uranium are the spins alone, without the orbital moment, which opposes the spin and is usually as large or larger. The real moments on uranium, and their order, may be quite different, or they may vanish.", "Uranium has no stable isotope, so this crystal is radioactive.", "The formation energy isn't corrected for spin–orbit coupling.", "In our tests on UO₂, CeO₂ and CeF₃, the gap in r²SCAN+U was about 1 to 3 eV too narrow (against the measured gaps in Chen and Kaltsoyannis, J. Phys. Chem. C 126, 11426, 2022; Lukens et al., Chemical Science, 2023; and Itoh et al., Journal of Luminescence, 2009).", "With spin–orbit coupling a gap in r²SCAN+U is usually too narrow, so it needn't be nearer the real one than the gap without.", "r²SCAN+U can choose the wrong magnetic order, or give one to a crystal that really has none."], "caution": "Some of these results are doubtful; see the notes after them.", "structure": {"cell": {"a": 6.549, "b": 7.219, "c": 9.143, "alpha": 107.34, "beta": 90.73, "gamma": 95.45}, "sites": [["Rb", "1a", 0, 0, 0], ["Rb", "1a", 0.508, 0.829, 0.5536], ["U", "1a", 1.0512, 0.3123, 0.4996], ["Br", "1a", 0.491, 0.9455, 0.9257], ["Cl", "1a", 0.1383, 0.9664, 0.3631], ["Cl", "1a", 0.2229, 0.4282, 0.2901], ["Cl", "1a", 0.3829, 0.3898, 0.6554], ["Cl", "1a", 0.7217, 0.2253, 0.3383], ["Cl", "1a", 0.8804, 0.1964, 0.709], ["Cl", "1a", 0.9648, 0.6611, 0.6271]], "relaxed_in": "r²SCAN+U (U = 1 eV on uranium)", "before_relaxation": {"source": "a calculated one from the Alexandria database", "space_group": "P1", "cell": {"a": 6.621, "b": 7.476, "c": 9.67, "alpha": 107.38, "beta": 96.12, "gamma": 94.18}, "sites": [["Rb", "1a", 0, 0, 0], ["Rb", "1a", 0.4489, 0.812, 0.5694], ["U", "1a", 0.9977, 0.293, 0.4991], ["Br", "1a", 0.4818, 0.9459, 0.9251], ["Cl", "1a", 0.0902, 0.9651, 0.3618], ["Cl", "1a", 0.141, 0.421, 0.3078], ["Cl", "1a", 0.341, 0.3732, 0.6539], ["Cl", "1a", 0.6578, 0.2097, 0.3429], ["Cl", "1a", 0.8597, 0.1629, 0.69], ["Cl", "1a", 0.9112, 0.6249, 0.6296]]}}, "values": {"formation_energy_eV_per_atom": -1.961, "energy_above_hull_meV_per_atom": 58, "band_gap_eV": 0.76, "gap_is_direct": false, "least_direct_gap_eV": 0.78, "density_g_per_cm3": 2.84, "volume_Å3_per_atom": 41.03, "magnetic_order": "ferromagnetic", "kind_of_order_is_decided_in_this_method": false, "net_moment_μB_per_formula_unit": 1.0, "band_gap_with_spin_orbit_eV": 0.55, "dimensions_of_bonding": 3, "is_polar": true, "nearest_neighbours_Å": {"U–Cl": 2.51, "Rb–Br": 3.26}, "neighbours": {"Rb1": "2 Br at 3.33 and 3.36 Å and 5 Cl at 3.48 to 3.64 Å", "Rb2": "1 Br at 3.26 Å and 8 Cl at 3.35 to 4.08 Å [2 more Cl at 4.58 to 4.64 Å]", "U": "6 Cl at 2.51 to 2.56 Å [UCl₆ octahedron]", "Br": "3 Rb (1 at 3.26, 1 at 3.33 and 1 at 3.36 Å)", "Cl1, Cl2 and Cl5": "1 U at 2.54 to 2.56 Å and 2 Rb at 3.35 to 3.59 Å", "Cl3 and Cl4": "1 U at 2.51 to 2.52 Å and 2 Rb (1 at 3.59 to 3.64 and 1 at 4.04 to 4.08 Å)", "Cl6": "1 U at 2.56 Å and 3 Rb (1 at 3.46, 1 at 3.54 and 1 at 3.78 Å)"}, "lowest_mixture_of_other_formulas": [{"formula": "Rb2UCl6", "space_group": "P-3m1", "share_of_atoms": 0.6, "formation_energy_eV_per_atom": -2.231, "structure_is_by_analogy": true}, {"formula": "RbUCl6", "space_group": "R-3", "share_of_atoms": 0.267, "formation_energy_eV_per_atom": -2.021, "structure_is_from": "our own calculations"}, {"formula": "RbBr3", "space_group": "Pnma", "share_of_atoms": 0.133, "formation_energy_eV_per_atom": -1.064, "structure_is_by_analogy": true}], "energy_above_that_mixture_meV_per_atom": 58}, "notes_on_the_results": {"notes": ["The lowest orders that were compared lie within 1 meV per magnetic atom of each other, so in this method the crystal would order only below about 10 K, if at all, unless other pairs of spins couple more strongly.", "The crystal's relaxation moved far from the starting structure.", "The magnetic order is undecided, since the lowest states are too close to rank with confidence.", "The gap depends on the order: in r²SCAN+U and on the same k-points, another state, with opposed spins and no net moment, has a gap that is 0.06 eV wider.", "Occupations of the f shells' natural orbitals, out of 1 for each spin, with U = 1 eV on uranium: U, majority 1.00, 0.28, 0.26, 0.23, 0.08 × 2, 0.07 and minority 0.17, 0.16, 0.15, 0.08, 0.07 × 2, 0.00. These 5f orbitals are found without spin–orbit coupling, which would mix them, so the real states are combinations of them.", "The electrons with a U may settle in several states, and this is the lowest that a search found in this cell.", "The band gap is indirect, from Γ to the zone-boundary point k = (0, 0.5, 0). Both edges of the gap belong to the majority spin. The least direct gap within one spin lies at the zone-boundary point k = (0, 0.5, 0). Here k is in the reciprocal axes of the conventional cell.", "Spin–orbit coupling changes the gap by at most a third, and on average narrows the direct gaps by under a third of the least one, so the bands are taken not to be inverted by it."]}, "run_times": {"relaxation_and_ground_state": ["The learned potential PET-OMat, first guess at the structure, which DFT may not use (10 atoms): 8 s on 4 vCPUs (AMD EPYC).", "r²SCAN+U single point, 8 runs (10 atoms): from 46 s (18 k-points, spin-polarised, light settings) to 9.9 min (24 k-points, spin-polarised) on 4 vCPUs (Intel Xeon), summing to 20 min.", "r²SCAN+U single point, 16 runs (spin-polarised): from 31 s (20 atoms, 16 k-points, light settings) to 2.3 min (20 atoms, 30 k-points, light settings) on 16 vCPUs, summing to 18 min.", "r²SCAN+U search for the lowest filling of the orbitals, 2 runs (10 atoms, 8 k-points, spin-polarised, light settings): 29 s to 3.8 min each on 4 vCPUs (Intel Xeon).", "r²SCAN+U relaxation, 6 runs (spin-polarised): from 81 s (10 atoms, 48 k-points, 2 steps) to 23 min (20 atoms, 24 k-points, 22 steps) on 16 vCPUs, summing to 37 min.", "r²SCAN+U single point with band energies, 3 runs (10 atoms, spin-polarised): from 18 s (32 k-points, bands at 17 k-points) to 2.9 min (96 k-points, bands at 189 k-points) on 16 vCPUs, summing to 5.5 min.", "r²SCAN+U+SOC single point with band energies, 2 runs (10 atoms, 32 k-points): 2.8 min (bands at 17 k-points) and 8.8 min (with a search for the band edges over many further k-points) on 16 vCPUs.", "Together these used 21 vCPU-hours."]}}